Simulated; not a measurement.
{"formula": "BaAu4Sn", "space_group": "C2/m", "property": "band gap", "method": {"name": "HSE06, without phonons or spin–orbit coupling", "program": "dft", "known_error": "In our tests HSE06 closed several narrow gaps, of up to 0.3 eV, and an optical one of 0.75 eV. A zero can also be false where the real crystal has a lower symmetry."}, "structure": {"cell": {"a": 11.037, "b": 7.824, "c": 7.063, "beta": 108.06}, "sites": [["Ba", "4i", 0.1645, 0, 0.7708], ["Au", "4g", 0, 0.2601, 0], ["Au", "4i", 0.1531, 0, 0.2497], ["Au", "8j", 0.1216, 0.307, 0.4184], ["Sn", "4i", 0.4044, 0, 0.245]], "relaxed_in": "r²SCAN", "starting_structure": "a calculated one from the Alexandria database"}, "values": {"band_gap_eV": 0.0, "band_gap_with_spin_orbit_eV": null}, "ground_state": {"method": "r²SCAN", "program": "dft", "energy_above_hull_meV_per_atom": 59, "band_gap_eV": 0.0, "band_gap_with_spin_orbit_eV": 0.0, "magnetic_order": "none"}, "notes_on_the_results": {"notes": ["HSE06 with spin–orbit coupling wasn't run, since so plain a metal would have no gap with it either."]}, "run_times": {"this_property": ["HSE06 single point with band energies (12 atoms, 4×4×4 k-mesh, bands at 12 k-points): 76 s on 16 vCPUs (Intel Xeon)."]}}